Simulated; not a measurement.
{"formula": "Ca2CrPt4Ge3", "space_group": "P-4m2", "property": "altermagnetism and spin splitting", "method": {"name": "r²SCAN", "program": "dft", "known_error": "Its classing of a given order agreed with a second analysis for all 137 antiferromagnets in our tests, so it is as sure as the calculated order and structure."}, "notes": ["In the calculated order, spins are opposed in all of the Cr–Cr pairs at 4.16 Å and in none at 5.89 Å. The real crystal's pattern can be another.", "The values leave out spin–orbit coupling.", "The remaining notes are on the crystal's structure and ground state.", "r²SCAN puts the magnetic metals Cr, Fe and Co too low in energy beside many of their compounds, so one that has been made can seem unstable, most of all where that element is among its competing phases.", "r²SCAN can give a metal moments that are too large, or that the real one lacks, and can choose the wrong order."], "values": {"is_altermagnet": false, "largest_spin_moment_within_a_sphere_μB": 3.26}, "structure": {"cell": {"a": 4.163, "c": 10.701}, "sites": [["Ca", "2g", 0, 0.5, 0.252], ["Cr", "1a", 0, 0, 0], ["Pt", "1c", 0.5, 0.5, 0.5], ["Pt", "1d", 0, 0, 0.5], ["Pt", "2g", 0, 0.5, 0.8616], ["Ge", "1b", 0.5, 0.5, 0], ["Ge", "2g", 0, 0.5, 0.6355]], "relaxed_in": "r²SCAN", "starting_structure": "a calculated one from the Alexandria database"}, "ground_state": {"method": "r²SCAN", "program": "dft", "energy_above_hull_meV_per_atom": 29, "magnetic_order": "antiferromagnetic"}, "notes_on_the_results": {"notes": ["It isn't an altermagnet, since a translation takes one spin's atoms to the other's, which makes the two spins' bands the same at every k-point. None of the orders that were searched is one."]}}